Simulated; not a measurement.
{"formula": "Ca4Mg[B4O6(OH)6](CO3)2", "space_group": "C2/m", "property": "electronic permittivity and Born charges", "method": {"name": "HSE06 perturbation theory, with the ions held, on the structure from r²SCAN+rVV10", "program": "dft", "known_error": "In our tests of HSE06 on 19 crystals without moments, the electronic permittivity was typically 2% from the measured one, and at worst 35% too low, but no tested crystal was molecular or hydrogen-bonded."}, "notes": ["The indices and the reflectance, at normal incidence, hold well below the gap and above the vibrations, and the polarisability is by Clausius and Mossotti's relation. A single permittivity is a mean over directions, and the single index and the reflectance follow from the mean electronic permittivity. The principal indices are listed lowest first, and the birefringence is their spread.", "Tensors have x along a and y in the plane of a and b, and a Born tensor is that of the atom at its site's listed position, with a row for each direction of the field. An element's sites are numbered in the structure's order.", "The remaining notes are on the crystal's structure and ground state.", "The gap in r²SCAN+rVV10 is typically 20 to 30% too narrow, by our tests."], "caution": "Some of these results are doubtful; see the notes after them.", "structure": {"cell": {"a": 17.286, "b": 8.53, "c": 4.447, "beta": 101.37}, "sites": [["Ca", "8j", 0.1569, 0.2332, 0.1442], ["Mg", "2a", 0, 0, 0], ["H", "4i", 0.2181, 0, 0.6795], ["H", "8j", 0.0073, 0.3968, 0.2105], ["B", "4h", 0, 0.2288, 0.5], ["B", "4i", 0.099, 0, 0.6141], ["C", "4i", 0.3101, 0, 0.2546], ["O", "4i", 0.1025, 0, 0.303], ["O", "4i", 0.1803, 0, 0.8139], ["O", "4i", 0.3532, 0, 0.0503], ["O", "8j", 0.0455, 0.3271, 0.3255], ["O", "8j", 0.0569, 0.138, 0.7189], ["O", "8j", 0.2128, 0.3679, 0.6491]], "relaxed_in": "r²SCAN+rVV10", "starting_structure": "a measured one from the Crystallography Open Database"}, "values": {"electronic_permittivity": 2.66, "refractive_index": 1.63, "principal_refractive_indices": [1.587, 1.649, 1.652], "birefringence": 0.065, "reflectance_below_the_gap": 0.057, "electronic_polarisability_Å3_per_formula_unit": 27.3, "electronic_permittivity_tensor": [[2.62, 0, -0.1], [0, 2.73, 0], [-0.1, 0, 2.62]], "born_charges_e": [{"site": "Ca", "mean": 2.43, "tensor": [[2.36, 0.19, -0.02], [0.09, 2.54, 0.03], [0, 0.01, 2.38]]}, {"site": "Mg", "mean": 1.98, "tensor": [[1.95, 0, -0.12], [0, 1.71, 0], [-0.17, 0, 2.26]]}, {"site": "H1", "mean": 0.46, "tensor": [[0.55, 0, -0.08], [0, 0.35, 0], [-0.07, 0, 0.49]]}, {"site": "H2", "mean": 0.38, "tensor": [[0.32, 0.07, -0.03], [0.1, 0.43, 0.15], [-0.1, 0.15, 0.4]]}, {"site": "B1", "mean": 2.25, "tensor": [[2.26, 0, 0.13], [0, 2.29, 0], [-0.15, 0, 2.21]]}, {"site": "B2", "mean": 2.25, "tensor": [[2.33, 0, -0.15], [0, 2.09, 0], [-0.03, 0, 2.32]]}, {"site": "C", "mean": 2.27, "tensor": [[1.95, 0, -1.28], [0, 3.19, 0], [-1.19, 0, 1.67]]}, {"site": "O1", "mean": -1.77, "tensor": [[-1.53, 0, 0.22], [0, -1.56, 0], [0.27, 0, -2.21]]}, {"site": "O2", "mean": -1.37, "tensor": [[-1.63, 0, -0.34], [0, -1.13, 0], [-0.34, 0, -1.35]]}, {"site": "O3", "mean": -1.53, "tensor": [[-1.61, 0, 0.82], [0, -1.46, 0], [0.69, 0, -1.53]]}, {"site": "O4", "mean": -1.24, "tensor": [[-1.29, -0.22, 0.35], [-0.29, -1.24, 0.1], [0.45, 0.14, -1.2]]}, {"site": "O5", "mean": -1.71, "tensor": [[-1.68, 0.44, -0.19], [0.46, -1.82, 0.08], [-0.16, 0.05, -1.64]]}, {"site": "O6", "mean": -1.63, "tensor": [[-1.36, 0.4, 0.26], [0.46, -2.22, -0.37], [0.25, -0.41, -1.31]]}]}, "ground_state": {"method": "r²SCAN+rVV10", "program": "dft", "energy_above_hull_meV_per_atom": 32, "magnetic_order": "none"}, "notes_on_the_results": {"notes": ["The structure's stability wasn't tested in HSE06. In r²SCAN+rVV10 a vibration at Γ is imaginary, at 634i cm⁻¹."]}, "run_times": {"this_property": ["HSE06 single point (35 atoms, 12 k-points): 28 s on 16 vCPUs (Intel Xeon).", "HSE06 DFPT permittivity and Born charges with their ground state (35 atoms, 12 k-points, further k-points of its own for the field's response): 2.0 min on 16 vCPUs (Intel Xeon).", "Together these used 40 vCPU-minutes."]}}